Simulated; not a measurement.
{"formula": "BaPt4Si4", "space_group": "I4/m", "property": "Bader charges", "method": {"name": "r²SCAN, with Bader's analysis of the density", "program": "our DFT code", "known_error": "In our tests on over 100 crystals, our DFT code's and VASP's mean charges of an element differed by 0.01 e in the median, and by about 0.3 e at most, in perchlorates, where our DFT code's match a calculation with all the electrons."}, "notes": ["A Bader charge is not an oxidation state: in a salt it's usually smaller, and in an alloy it also counts how the atoms share the space.", "Our own script averages the atoms' charges, and gives any maximum of the density on a bond between two like atoms of a non-metal or metalloid to those atoms.", "Electrons between the atoms, as in an electride, count as an atom's unless the density has a maximum there.", "The values leave out spin–orbit coupling."], "values": {"mean_charges_e": {"Ba": 1.38, "Pt": -1.53, "Si": 1.18}, "mean_basin_volumes_Å3": {"Ba": 25.8, "Pt": 24.5, "Si": 10.7}}, "structure": {"cell": {"a": 8.508, "c": 4.6}, "sites": [["Ba", "2a", 0, 0, 0], ["Pt", "8h", 0.1871, 0.3375, 0], ["Si", "8h", 0.1203, 0.6114, 0]], "relaxed_in": "r²SCAN", "starting_structure": "a calculated one, made by putting other elements into a structure from the Materials Project or the Crystallography Open Database and relaxing it with the learned potential PET-OMat"}, "ground_state": {"method": "r²SCAN", "program": "our DFT code", "energy_above_hull_meV_per_atom": 5, "magnetic_order": "none"}, "notes_on_the_results": {"notes": ["The remaining notes are on the crystal's structure and ground state.", "The crystal's relaxation began in space group I4 with 9 atoms in the primitive cell, and ended within 0.03 Å of the higher symmetry of space group I4/m."]}, "run_times": {"this_property": ["Our DFT code, r²SCAN single point with Bader charges (9 atoms, 648 k-points): 46 s on 4 vCPUs (AMD EPYC)."]}}